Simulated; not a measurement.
{"what": "Modifying a surface, as before an etch: O replaced by 2 F, on bare α-Al₂O₃(1-102)", "coverage": "5 exchanges in the cell, which is 4.1 per nm², or 1 for each (1×1) cell of the unreconstructed face", "series": "The coverage changes, through 1, 2, 5, 8 and 10 in the cell.", "method": "Plane-wave PAW DFT in our DFT code, with a smooth cutoff centred on 570 eV, a Γ-centred 2×2 mesh, a dipole correction, and Gaussian smearing of 0.02 eV, extrapolated to zero. Slabs and gases were relaxed in r²SCAN+rVV10. RPBE, rev-vdW-DF2 and HSE06 are single points on the r²SCAN+rVV10 structures and lattice, and of those only rev-vdW-DF2 has dispersion. The cell keeps the untreated lattice, so a modified layer can be strained. Energies have no zero-point, thermal or spin–orbit terms, and none is a barrier. Each slab's energy had a search for lower electronic states, spin-polarised ones included (a lighter one in HSE06). Each gas is the lowest of a few shapes, in each functional's own lowest spin, which needn't be the measured ground state.", "starting_surface": "Al₆₀O₉₀, over 121.7 Å². The slab was cut from the bulk crystal, with 3 layers of five planes, of which the lowest is held. Its back is bare and relaxed.", "search": "Basin hopping with short anneals, on the learned potentials PET-MAD-XS and PET-MAD-S (1.6), which have no spin, tried 22,313 structures, with the added atoms on the surface, in its bonds and beneath it. From the lowest, 200 more were tried on another learned potential. The lowest structures from other starting surfaces, at a neighbouring coverage (after a further search) and with other added elements were also tried here, first on a learned potential. The structure shown was missed by this coverage's own search, and found by a further search from a neighbouring coverage's lowest. The surface's own atoms could move, but none was added or lost beyond the exchange, which fixes only the net composition. A structure didn't count if a molecule had come off, if two like added atoms had bonded, if one lay among the held atoms, or if it stood over 6 Å above the starting top. DFT calculated 23 of them and relaxed 20, with PET-MAD-S choosing the optimiser's steps. The lowest in this cell needn't be the real surface's form, nor one that it can reach.", "known_errors": "This surface's values haven't been checked against measurements. On elemental metals, r²SCAN+rVV10 overbound 14 measured adatoms by a mean 12% of their bonds (0.41 eV), and RPBE erred by 5%. Against nine measured enthalpies of reactions among main-group gases, the bare electronic energies were off by a mean 2% (0.16 eV) in r²SCAN+rVV10, 8% in RPBE, 5% in rev-vdW-DF2 and 2% in HSE06. Against four of tungsten's fluorides, which also lack spin–orbit coupling, r²SCAN+rVV10 overbound by a mean 7% (0.9 eV). Removal energies haven't been checked against measurements, and aren't etch rates. They can jump by several eV between coverages, with how well the hole heals. Of about 1,600 whose remaining atoms another calculation also reached, a fifth were over 10% lower with the rest in its lowest known form. RPBE's removal energies can be far below the others'. In one test each on Si, TiN and HfO₂, relaxing the slabs in RPBE at its own volume raised them by 1, 5 and 19% (up to 0.65 eV), which closed under a fifth of that difference. A second search, twice as hard and from another seed, ended over 0.05 eV a cell above or below the first in 3 of 78 plain overlayers, and in 33 of 76 rebuilt layers. Those 33 differed by a median 3% of the mean reaction energy (0.04 eV), and four by over 10%. On the same structures and one k-point, VASP differed from our DFT code by a mean 0.7% in both 173 reaction energies (0.01 eV) and 100 removal energies (0.03 eV). Lower structures can still have been missed. A rebuilt layer's shift of levels depends on the structure that its search ended in, which all the methods share. In 76 such layers a second search moved it by a mean 22% (0.24 eV) in r²SCAN+rVV10, and by up to 2 eV, with a change of sign. It moved 78 plain overlayers' shifts by a mean 4%, and seven of those by 0.05 to 0.5 eV.", "lowest_structure_in_r²SCAN+rVV10": "Back bonds broken in the cell, besides those of the atoms that were exchanged: 7. Added atoms that lie beneath a neighbour: 1. Atoms other than H, N, O, S and halogens that lie over 1.2 Å from the starting places that they best match: 2 Al (up to 6.0 Å; 2 lifted by over 1.5 Å, and at most 1.9). New bonds among the surface's own atoms: 6 Al–O.", "reaction_energies_eV (negative is downhill)": [{"reaction": "O(surface) + 2 HF(g) → 2 F(surface) + H₂O(g)", "mean_from_the_starting_surface": {"r²SCAN+rVV10": -2.35, "RPBE": -1.95, "rev-vdW-DF2": -2.11, "HSE06": -2.13}, "methods_on_its_sign": "they agree", "mean_from_2_to_5_in_the_cell": {"r²SCAN+rVV10": -2.44, "RPBE": -2.02, "rev-vdW-DF2": -2.18, "HSE06": -2.22}}, {"reaction": "O(surface) + F₂(g) → 2 F(surface) + 1/2 O₂(g)", "mean_from_the_starting_surface": {"r²SCAN+rVV10": -5.49, "RPBE": -4.99, "rev-vdW-DF2": -5.11, "HSE06": -5.33}, "methods_on_its_sign": "they agree"}], "taking_off_an_atom": {"about": "The energy to take one atom of the surface into the gas, alone or with ligands from within 5 Å. PET-MAD-S ranked up to 12 unlike atoms that have enough within that reach, mostly with only their own and the nearest others, and DFT relaxed what the easiest of those left behind. That had no further search, so each value is an upper bound on its reaction's energy in this cell. A lone atom was taken from a modified site. Bonds and moves are net changes, since a like atom can drop into the hole. Only these products were tried.", "from_this_surface": [{"leaves_as": "AlF₃(g)", "its_unpaired_electrons_in_r²SCAN+rVV10": 0, "energy_eV": {"r²SCAN+rVV10": 5.31, "RPBE": 2.8, "rev-vdW-DF2": 4.47, "HSE06": 4.22}, "methods_on_the_sign": "they agree", "bonds_cut": {"Al–O": 4, "Al–F": 6}, "its_ligands": "It had 1 of its 3 ligands, and took 2 from other atoms.", "atoms_tried": 12, "largest_move_of_the_rest_Å": 1.44, "with_the_rest_in_its_lowest_known_form": {"about": "Another calculation reached a lower structure of the remaining atoms, by taking AlF₃ off the surface with O replaced by 2 F (5 in the cell), in another structure of that surface. Getting there from this one may take several hops, which weren't calculated.", "energy_eV": {"r²SCAN+rVV10": 4.87, "RPBE": 3.29, "rev-vdW-DF2": 4.26, "HSE06": 4.2}}}]}, "the_modified_layer": {"about": "All in r²SCAN+rVV10, as means over each group. For the surface's own atoms, two numbers are the values before and after the modification. Bonds are judged by distance. A back bond joins two of the starting surface's atoms, other than H and terminal groups, and counts as broken once it's 25% longer or another atom has gone into it. ICOHP (more negative for a stronger covalent bond, and not a bond energy) and the bond order ICOBI come from our DFT code's own, still provisional projection, and compare only between bonds of the same elements. Bader's charges are left out where their basins are in doubt. Löwdin's depend on the projection, and show only trends.", "added_atoms": [{"atoms": "7 F, bonded to 2 Al", "height_over_those_Å": 0.92, "Bader_charge_e": -0.9, "Löwdin_charge_e": -0.46, "F–Al": {"length_Å": 1.835, "range_Å": [1.75, 1.94], "ICOHP_eV": -5.01, "ICOBI": 0.37}}, {"atoms": "2 F, bonded to 1 Al", "height_over_those_Å": 1.35, "Bader_charge_e": -0.88, "Löwdin_charge_e": -0.53, "F–Al": {"length_Å": 1.645, "ICOHP_eV": -7.9, "ICOBI": 0.66}}, {"atoms": "1 F, bonded to 3 Al, with at least one of those over 0.6 Å above it", "height_over_those_Å": 0.21, "Bader_charge_e": -0.92, "Löwdin_charge_e": -0.42, "F–Al": {"length_Å": 1.965, "range_Å": [1.84, 2.07], "ICOHP_eV": -3.67, "ICOBI": 0.27}}], "lowest_and_highest_added_atom_over_the_starting_top_Å": [-1.09, 2.88], "mean_distance_to_the_nearest_like_added_atom_Å": {"F": 2.8}, "the_surface's_atoms": [{"atoms": "7 Al, bonded to 1 F of the added atoms", "rise_Å": -0.03, "Bader_charge_e": [2.59, 2.6], "change_of_Löwdin_charge_e": 0.05, "back_bonds_an_atom": {"before": 5.6, "kept": 4.6, "lost_in_the_exchange": 1.0}, "kept_back_bonds": {"to": "O", "length_Å": [1.909, 1.898], "ICOHP_eV": [-4.63, -4.84], "ICOBI": [0.407, 0.426]}}, {"atoms": "4 Al, bonded to 2 F of the added atoms", "rise_Å": 0.09, "Bader_charge_e": [2.58, 2.61], "change_of_Löwdin_charge_e": 0.05, "back_bonds_an_atom": {"before": 5.5, "kept": 4.0, "broken": 0.5, "lost_in_the_exchange": 1.0}, "kept_back_bonds": {"to": "O", "length_Å": [1.892, 1.909], "ICOHP_eV": [-4.8, -4.72], "ICOBI": [0.426, 0.408]}}, {"atoms": "2 lifted Al, bonded to 2 F of the added atoms", "rise_Å": 1.8, "Bader_charge_e": [2.58, 2.6], "change_of_Löwdin_charge_e": 0.14, "back_bonds_an_atom": {"before": 5.0, "kept": 0.0, "broken": 2.5, "lost_in_the_exchange": 2.5, "new": {"O": 2.5}}}], "broken_back_bonds_in_the_cell": 7}, "levels_eV": {"about": "The edges are the highest filled and lowest empty levels on the mesh, from the vacuum over the top face. The whole slab's are often states of its untreated back, so the upper half's take only levels with a third or more of their weight above about the starting slab's middle, and can jump by 1 eV or more as a level crosses that share. They are a thin slab's, which may be surface states, and aren't the bulk's ionisation energy or electron affinity.", "edges": {"r²SCAN+rVV10": {"before": {"whole_slab": [-6.56, -1.76], "upper_half": [-6.56, -1.76]}, "after": {"whole_slab": [-8.08, -3.21], "upper_half": [-8.44, -2.79]}}, "HSE06": {"before": {"whole_slab": [-7.35, -1.57], "upper_half": [-7.35, -1.57]}, "after": {"whole_slab": [-8.98, -3.12], "upper_half": [-9.31, -2.6]}}}, "rise_of_the_vacuum_level_over_the_held_atoms'_potential": {"r²SCAN+rVV10": 1.51, "RPBE": 1.49, "rev-vdW-DF2": 1.43, "HSE06": 1.6}}, "other_structures": {"others_that_r²SCAN+rVV10_relaxed_to_within_0.01_to_0.2_eV_a_cell": 1, "some_with_other_sites_or_bonds (which needn't be the next lowest)": [{"r²SCAN+rVV10_energy_above_this_one_eV_a_cell": 0.21, "added_atoms": "7 F bonded to 2 Al; 2 F bonded to 1 Al; 1 F bonded to 3 Al. Broken bonds of the surface's own: 3. New ones: 3."}, {"r²SCAN+rVV10_energy_above_this_one_eV_a_cell": 0.51, "added_atoms": "7 F bonded to 2 Al; 1 F bonded to 1 Al; 1 F bonded to 3 Al; 1 F bonded to 3 Al, with at least one of those over 0.6 Å above it. Broken bonds of the surface's own: 11. New ones: 4."}, {"r²SCAN+rVV10_energy_above_this_one_eV_a_cell": 0.8, "added_atoms": "4 F bonded to 1 Al; 4 F bonded to 3 Al; 2 F bonded to 2 Al. Broken bonds of the surface's own: 2. New ones: 1."}]}, "structure": {"about": "Relaxed in r²SCAN+rVV10, in Cartesian Å, and without its 80 deepest atoms.", "cell": [[10.798, 0.0, 0.0], [0.674, 11.272, 0.0], [0.0, 0.0, 28.0]], "added": ["F 2.05 10.44 13.88", "F 6.80 10.57 13.61", "F 2.08 8.12 12.40", "F 4.03 0.70 12.26", "F 8.75 4.91 11.07", "F 8.15 2.00 11.03", "F 2.16 2.30 11.03", "F 4.33 4.28 11.01", "F 2.24 6.14 10.00", "F 0.48 4.10 9.91"], "others": ["Al 2.72 9.79 12.53", "O 4.42 9.45 12.36", "Al 5.87 10.53 12.24", "O 2.40 10.93 11.13", "O 6.60 9.04 11.11", "O 6.29 0.21 11.03", "O 10.79 6.57 10.97", "O 4.64 6.88 10.96", "O 11.16 9.30 10.96", "Al 4.80 8.67 10.79", "Al 1.31 7.82 10.78", "Al 3.18 0.92 10.68", "Al 9.05 6.61 10.56", "Al 11.44 11.05 10.53", "Al 5.63 5.49 10.53", "Al 8.03 10.06 10.51", "Al 6.49 2.06 10.50", "O 6.51 3.86 10.15", "O 7.18 6.41 10.10", "O 9.56 10.91 10.06", "O 8.81 8.37 10.05", "O 10.65 1.46 10.04", "O 2.97 8.54 10.03", "O 4.70 1.87 10.02", "O 4.66 10.58 9.99", "Al 1.23 2.48 9.38", "Al 8.93 1.42 9.36", "Al 8.02 4.55 9.32", "Al 0.42 5.76 9.31", "Al 3.75 6.92 9.29", "Al 4.37 3.53 9.27", "Al 7.01 8.05 9.27", "Al 10.36 9.14 9.26", "Al 2.88 10.22 9.25", "Al 5.43 0.12 9.20", "O 2.36 0.89 8.95", "O 5.22 8.14 8.90", "O 9.40 5.86 8.90", "O 0.64 7.69 8.89", "O 6.94 1.35 8.89", "O 4.77 5.40 8.88", "O 7.22 9.96 8.85", "O 2.69 3.54 8.85", "O 1.06 10.35 8.85", "O 8.94 3.14 8.83", "O 7.29 5.06 7.61", "O 5.26 3.23 7.60", "O 1.10 5.49 7.60", "O 3.11 7.30 7.59", "O 7.71 7.74 7.58", "O 9.72 9.56 7.58", "O 0.65 2.80 7.57", "O 9.46 0.97 7.57", "O 3.53 9.98 7.55", "O 4.83 0.56 7.55", "Al 3.00 0.66 7.22", "Al 2.14 4.00 7.21", "Al 1.29 7.41 7.21", "Al 8.77 6.26 7.20", "Al 5.48 5.12 7.20", "Al 9.65 2.89 7.20", "Al 6.36 1.79 7.19", "Al 4.61 8.52 7.19", "Al 11.21 10.81 7.19", "Al 7.91 9.67 7.16"]}, "run_times": ["r²SCAN+rVV10 relaxation of the starting surface in our DFT code, with other functionals' single points (150 atoms): 1,498 s on 16 vCPUs (Intel Xeon).", "r²SCAN+rVV10 relaxations of a gas in our DFT code, with other functionals' single points, 5 runs (2 to 4 atoms): 85 to 1,851 s each on 8 vCPUs (AMD EPYC).", "relaxations with the treatment undone, on the learned potential PET-MAD-S (1.6): 227 s on 16 vCPUs (AMD EPYC 9755).", "HSE06 single points in our DFT code, from r²SCAN+rVV10's states (150 atoms): 586 s on 32 vCPUs (Intel Xeon).", "basin hopping on the learned potentials PET-MAD-XS and PET-MAD-S (1.6), 4 runs (155 atoms): 5,118 to 12,760 s each on 16 vCPUs (AMD EPYC, Intel Xeon).", "random changes to structures, with no calculation: 13 s on 4 vCPUs (Intel Xeon).", "relaxations with a learned potential, and not DFT, 5 runs (155 atoms): 2 to 27 s each on one shared H100.", "r²SCAN+rVV10 relaxations of a coverage's candidates in our DFT code, with other functionals' single points, 3 runs (155 atoms): 971 to 2,295 s each on 16 vCPUs (AMD EPYC, AMD EPYC 9755).", "r²SCAN+rVV10 relaxations of the surfaces that products leave behind, in our DFT code, with other functionals' single points (151 atoms): 818 s on 16 vCPUs (AMD EPYC 9755).", "HSE06 single points in our DFT code, from r²SCAN+rVV10's states (155 atoms): 65 s on one H100."]}